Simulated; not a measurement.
{"formula": "Hg2TcF6", "space_group": "P-1", "property": "refractive index and optical absorption", "method": {"name": "r²SCAN by independent particles, moved to HSE06's gap, without excitons, local fields, phonons or spin–orbit coupling", "program": "dft", "known_error": "We have no test on magnets, and in our tests on 54 other crystals with direct gaps over 1.2 eV, it missed the refractive index measured below the gap by 3% on average."}, "notes": ["In a magnet one shift for all transitions is crude, and those within an ion's own shell, which colour many such crystals, are missing. Local fields would lower the index and the absorption most for light polarised perpendicular to its chains. If p, d or f levels of Hg form a band edge, spin–orbit coupling mixes them, which can brighten a weak or forbidden transition, though not one that parity forbids, and can shrink the spread between polarisations.", "Spin–orbit coupling, which is left out, may change the gap and this spectrum.", "The onsets share the error of HSE06's gap. In our one test on a magnet of a 4d or 5d metal HSE06's gap was about 2 eV wider than the measured one, and in 44 magnetic insulators of 3d metals it missed by 0.7 eV on average.", "The remaining notes are on the crystal's structure and ground state.", "r²SCAN can choose the wrong magnetic order, or give one to a crystal that really has none."], "caution": "The crystal's structure or ground state is in some doubt; see the notes after the results.", "structure": {"cell": {"a": 4.99, "b": 5.192, "c": 5.89, "alpha": 101.87, "beta": 100.11, "gamma": 95.6}, "sites": [["Hg", "2i", 0.422, 0.383, 0.6503], ["Tc", "1a", 0, 0, 0], ["F", "2i", 0.0738, 0.668, 0.8231], ["F", "2i", 0.2038, 0.9402, 0.2921], ["F", "2i", 0.3295, 0.1945, 0.9391]], "relaxed_in": "r²SCAN", "starting_structure": "a calculated one from the Alexandria database"}, "values": {"refractive_index_at_long_wavelengths": 1.86, "electronic_permittivity": 3.45, "refractive_index_at_589_nm": 1.92, "refractive_index_at_589_nm_by_polarisation": {"at 33° from a": 1.78, "at 36° from b": 1.82, "at 30° from c": 2.14}, "birefringence_at_long_wavelengths": 0.291, "birefringence_at_589_nm": 0.362, "abbe_number": 17, "onset_of_direct_absorption_at_1_per_μm_eV": 3.23, "onset_above_band_gap_eV": 0.34, "onset_of_direct_absorption_at_10_per_μm_eV": 3.93, "direct_absorption_at_589_nm_per_μm": 0, "efficiency_of_an_ideal_solar_cell_0.5_μm_thick_by_direct_absorption_percent": 2.3}, "ground_state": {"method": "r²SCAN", "program": "dft", "energy_above_hull_meV_per_atom": 0, "magnetic_order": "antiferromagnetic", "kind_of_order_is_decided_in_this_method": false}, "notes_on_the_results": {"notes": ["Every transition is moved up by 1.30 eV, which makes the least direct gap 3.17 eV, as in HSE06. The band gap in HSE06 is 2.90 eV, and without phonons nothing is absorbed between the two.", "The transition across r²SCAN's least direct gap is weak: its Kane energy 2|p|²/m is 0.05 eV, as a mean over polarisations. The first transition at that point whose mean Kane energy is 1 eV or more lies 0.94 eV higher.", "Some polarisation reaches 1 per μm at 3.18 eV, and at 3.49 eV all of them do, a spread of 0.30 eV. The first polarisation lies at 39° from c and the last at 51° from c, 87° apart.", "Up to 10 eV, the mean ε₂, smoothed by 0.1 eV, has peaks of 2.7 at 5.0 eV, 4.4 at 7.2 eV and 3.5 at 8.5 eV.", "Sunlight (AM1.5G) offers 2.5 mA/cm² above the band gap of 2.90 eV, of which a film 500 nm thick on a mirror, with no reflection at its front, absorbs 1.0 by direct transitions. With only the radiative loss of a perfect absorber with that gap, a film's efficiency would be 2.3%.", "The remaining notes are on the crystal's structure and ground state.", "The crystal's relaxation began in space group C2/m with 9 atoms in the primitive cell, and didn't keep that symmetry.", "The pattern of the opposed spins is in doubt, since the order that was lowest in rougher runs seems to lack a change of structure by which the ground state gained.", "Without a U, the gap in r²SCAN of a compound with moments on an open d shell can be several times too narrow."]}, "run_times": {"this_property": ["HSE06 single point with band energies (36 atoms, 18 k-points, bands at 7 k-points, spin-polarised): 2.2 min on 32 vCPUs (Intel Xeon).", "r²SCAN single point with independent-particle optics (36 atoms, 288 k-points, 333 bands, k·p interpolation between the k-points, spin-polarised): 12 min on 16 vCPUs (Intel Xeon).", "r²SCAN single point with independent-particle optics (36 atoms, 288 k-points, 1 k-point for the optics, 74 empty bands, spin-polarised): 21 min on 16 vCPUs (AMD EPYC).", "Together these used 10 vCPU-hours."]}}